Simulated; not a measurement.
{"formula": "YAg3F7", "space_group": "Cm", "property": "lattice thermal conductivity", "of": {"temperature_K": 300}, "method": {"name": "harmonic phonons by finite displacements in r²SCAN", "program": "Our DFT code for the forces and phonopy 4.13 for the interpolation, with our own scripts for the force constants and sums", "known_error": "In our tests of r²SCAN, 11 of 136 crystals with a measured structure had an imaginary mode, and in 7 crystals whose lowest mode was at 20i to 73i cm⁻¹, VASP's lay within 9 cm⁻¹ of it."}, "notes": ["The electrons are smeared by 0.15 eV, which weakens any anomaly that comes from the Fermi surface.", "The k-points can move a metal's low modes far: in our tests a denser mesh raised one by half in one metal, and made a large imaginary one real in another.", "The spectrum is that of this magnetic state, and weak moments that the real metal lacks could hide an instability.", "Wavevectors q are in the reciprocal axes of the conventional cell.", "The remaining notes are on the crystal's structure and ground state.", "Without a U, r²SCAN can turn an insulating oxide or halide with moments into a metal.", "r²SCAN can give a metal moments that are too large, or that the real one lacks, and can choose the wrong order."], "caution": "Some of these results are doubtful; see the notes after them.", "structure": {"cell": {"a": 8.05, "b": 7.636, "c": 6.444, "beta": 122.92}, "sites": [["Ag", "2a", 0, 0, 0], ["Ag", "4b", 0.0059, 0.2676, 0.4922], ["Y", "2a", 0.4503, 0, 0.9572], ["F", "2a", 0.1223, 0, 0.6839], ["F", "2a", 0.3344, 0, 0.213], ["F", "2a", 0.6806, 0, 0.8762], ["F", "4b", 0.1118, 0.2884, 0.2317], ["F", "4b", 0.3825, 0.2403, 0.7298]], "relaxed_in": "r²SCAN", "starting_structure": "a calculated one from the Alexandria database"}, "values": {"conductivity_W_per_m_K": null}, "ground_state": {"method": "r²SCAN", "program": "our DFT code", "energy_above_hull_meV_per_atom": 70, "magnetic_order": "ferromagnetic", "kind_of_order_is_decided_in_this_method": false}, "notes_on_the_results": {"notes": ["No conductivity was calculated, since the Boltzmann equation needs every phonon to be real.", "The imaginary modes weren't calculated again with more k-points, although too few can make one where the bands are steep.", "There are imaginary modes at 4 of the 6 wavevectors that were calculated. The lowest calculated mode is 68i cm⁻¹ at q = (0, 0, 1/2). It has 87% of its kinetic energy on F and 12% on Ag. F moves furthest. So in r²SCAN the crystal would distort at 0 K, but that functional can invent such a mode in a magnetic metal. In our test it gave a stable ferromagnet (hcp Co) a mode of about 250i cm⁻¹ in two codes, where PBEsol has a real one at 266 cm⁻¹.", "The remaining notes are on the crystal's structure and ground state.", "Started from a learned potential's guess instead, DFT relaxes the crystal into another form, with space group Cm and 15.08 Å³ per atom, which is 5 meV per atom lower, and which the energy above the hull doesn't count.", "The magnetic order is undecided, since the lowest states are too close to rank with confidence.", "The ground state's Fermi level lies about 0.2 eV below a gap of about 2.3 eV, with 1 hole between them for every 11 atoms."]}, "run_times": {"this_property": ["Our DFT code, r²SCAN single point, 162 runs (spin-polarised): from 30 s (11 atoms, 384 k-points) to 1.7 min (22 atoms, 192 k-points) on 16 vCPUs (AMD EPYC), summing to 3.2 h.", "phonopy, phonon spectrum and thermal properties from given force constants (11 atoms): 2 s on 4 vCPUs (AMD EPYC).", "phonopy, phonon density of states from given force constants (11 atoms): 2 s on 4 vCPUs (AMD EPYC).", "Together these used 52 vCPU-hours."]}}